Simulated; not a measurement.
{"formula": "RbKZnPb", "space_group": "Amm2", "property": "Bader charges", "method": {"name": "r²SCAN, with Bader's analysis of the density", "program": "our DFT code", "known_error": "In our tests on over 100 crystals, our DFT code's and VASP's mean charges of an element differed by 0.01 e in the median, and by about 0.3 e at most, in perchlorates, where our DFT code's match a calculation with all the electrons."}, "notes": ["A Bader charge is not an oxidation state: in a salt it's usually smaller, and in an alloy it also counts how the atoms share the space.", "Our own script averages the atoms' charges, and gives any maximum of the density on a bond between two like atoms of a non-metal or metalloid to those atoms.", "The values leave out spin–orbit coupling.", "The remaining notes are on the crystal's structure and ground state.", "Without spin–orbit coupling, the gap in r²SCAN of a compound of Pb, Bi or Po can be far wider than the real one, as it is in PbTe and Bi₂Te₃."], "structure": {"cell": {"a": 6.618, "b": 11.256, "c": 8.296}, "sites": [["Rb", "4d", 0, 0.1691, 0], ["K", "4e", 0.5, 0.1681, 0.3094], ["Zn", "4c", 0.249, 0, 0.6515], ["Pb", "2a", 0, 0, 0.4007], ["Pb", "2b", 0.5, 0, 0.9014]], "relaxed_in": "r²SCAN", "starting_structure": "a calculated one from the Open Quantum Materials Database"}, "values": {"mean_charges_e": {"Rb": 0.69, "K": 0.73, "Zn": -0.23, "Pb": -1.19}, "mean_basin_volumes_Å3": {"Rb": 33.7, "K": 27.4, "Zn": 34.8, "Pb": 58.6}}, "ground_state": {"method": "r²SCAN", "program": "our DFT code", "energy_above_hull_meV_per_atom": 11, "magnetic_order": "none"}, "run_times": {"this_property": ["Our DFT code, r²SCAN single point with Bader charges (8 atoms, 144 k-points): 50 s on 4 vCPUs (Intel Xeon)."]}}